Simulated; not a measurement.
{"material": "GaN, as a (0001) film at -2% biaxial strain", "wanted": "its permittivity, stiffness and piezoelectric constants", "series": ["Wurtzites, in a cell of 48 formula units, as a film at -2% strain: the host changes", "GaN, in a cell of 48 formula units, as a film: the strain changes"], "method": "Plane-wave PAW DFT in our DFT code, at 0 K, in a neutral periodic cell of 48 formula units, Ga48N48, with a smooth cutoff centred at 570 eV (510 in HSE06). Structures were searched with the learned potential PET-MAD, and relaxed on the forces of r²SCAN+rVV10. The film is a bulk cell with no surfaces, whose plane is held at this strain from the same composition's stress-free wurtzite phase (positive is tensile). Its height is free. Values in r²SCAN, PBEsol and LDA are each relaxed again in that functional, on its own lattice. Gaps are between the last filled and the first empty level on four k-points that include Γ, after a search for lower electronic states, and HSE06's are on the r²SCAN+rVV10 structures. Optical permittivities and Born charges are by perturbation theory, on k-points that our DFT code refines. The ions' harmonic response, the stiffness and the Berry phases are by finite differences on a shifted 2×2×2 k-mesh.", "definitions": "Permittivities are relative and at fixed strain, stiffnesses are at fixed field, and piezoelectric constants are the proper ones. All are those of one domain, with no part from moving walls, hopping defects or a change of phase. Axis 3 is c, from a cation to the anion that it bonds along c, and the tensors are averaged about it. d33f = e33/C33 and e31f = e31 − e33·C13/C33 are a clamped film's, kt² = e33²/(e33² + ε₀·ε33·C33), and the sound speed is the longitudinal one at open circuit. Stiffnesses are the slopes of the stress in the strained state, and C13 is that of σ3. The effective polar frequency is that at which one vibration with all the Born charges' strength would give the ions' part of the permittivity. The shifts are means along axis 3, for a field or a strain along it, and linearity is tested only there. Coordinations are Hoppe's effective ones.", "known_errors": ["Mean errors of r²SCAN+rVV10 against measurements at room temperature, with marks that were set beforehand: undoped wurtzites' stiffness, 5% on 15 values (mark 10%); undoped wurtzites' piezoelectric constants, 17% on 6 values (mark 20%); undoped wurtzites' static permittivity, 8% on 5 values (mark 15%); d33 in wurtzite alloys other than AlScN, 57% on 4 values (mark 30%), which misses; their gain in d33, 37% on 6 changes with doping (mark 50%); wurtzites' optical permittivity, 12% on 11 values (mark 10%) and 37% on 5 changes with doping (mark 50%), which misses.", "For GaN alone, the sizes were off by these amounts: static permittivity +0 to +1% (2 values); stiffness −2 to +5% (5 values); optical permittivity +1% (1 value).", "Most alloys' measured values are films' or resonators', and laboratories differ by up to about half, so that error may not all be the method's. Strained films, GaN's piezoelectric constants and hosts other than AlN, GaN and ZnO weren't checked against measurements.", "Against denser k-meshes, in three alloys, the semilocal permittivities, stiffnesses and e33 moved by 0.2% at most, and the shears' e by under 2%.", "In 8 polar cells VASP, along our DFT code's patterns of shifts, differed on average by 12.6% in the ions' part of ε33, 1.2% in e33 and 0.3% in C33.", "In 12 nitride alloys, the standard deviation between two or three quasi-random arrangements was 0 to 8% in e33, 1 to 12% in d33f and 0 to 5% in ε33."], "phases": {"wurtzite": {"static_permittivity_33": {"r²SCAN+rVV10": 10.3, "r²SCAN": 10.4, "PBEsol": 10.91, "LDA": 10.45}, "static_permittivity_11": {"r²SCAN+rVV10": 9.04, "r²SCAN": 9.09, "PBEsol": 9.58, "LDA": 9.22}, "optical_permittivity_33": {"r²SCAN+rVV10": 5.56, "r²SCAN": 5.56, "PBEsol": 6.03, "LDA": 5.84}, "optical_permittivity_11": {"r²SCAN+rVV10": 5.23, "r²SCAN": 5.22, "PBEsol": 5.67, "LDA": 5.49}, "e33_C_per_m2": {"r²SCAN+rVV10": 0.59, "r²SCAN": 0.52, "PBEsol": 0.55, "LDA": 0.62}, "e31_C_per_m2": {"r²SCAN+rVV10": -0.64, "r²SCAN": -0.61, "PBEsol": -0.63, "LDA": -0.66}, "e15_C_per_m2": {"r²SCAN+rVV10": -0.42, "r²SCAN": -0.39, "PBEsol": -0.4, "LDA": -0.43}, "d33f_pm_per_V": {"r²SCAN+rVV10": 1.31, "r²SCAN": 1.17, "PBEsol": 1.29, "LDA": 1.35}, "e31f_C_per_m2": {"r²SCAN+rVV10": -0.78, "r²SCAN": -0.73, "PBEsol": -0.76, "LDA": -0.81}, "thickness_coupling_kt2_percent": {"r²SCAN+rVV10": 0.8, "r²SCAN": 0.7, "PBEsol": 0.7, "LDA": 0.9}, "C33_GPa": {"r²SCAN+rVV10": 449, "r²SCAN": 443, "PBEsol": 425, "LDA": 455}, "C11_GPa": {"r²SCAN+rVV10": 400, "r²SCAN": 397, "PBEsol": 377, "LDA": 401}, "C12_GPa": {"r²SCAN+rVV10": 168, "r²SCAN": 164, "PBEsol": 158, "LDA": 170}, "C13_GPa": {"r²SCAN+rVV10": 108, "r²SCAN": 104, "PBEsol": 102, "LDA": 111}, "C44_GPa": {"r²SCAN+rVV10": 93, "r²SCAN": 94, "PBEsol": 88, "LDA": 93}, "sound_speed_along_c_km_per_s": {"r²SCAN+rVV10": 8.45, "r²SCAN": 8.41, "PBEsol": 8.24, "LDA": 8.42}, "gap_eV": {"r²SCAN+rVV10": 2.44, "r²SCAN": 2.43, "PBEsol": 1.95, "LDA": 2.18, "HSE06": 3.35}, "lattice_constants_A": {"r²SCAN+rVV10": [3.113, 5.225], "r²SCAN": [3.12, 5.236], "PBEsol": [3.119, 5.236], "LDA": [3.09, 5.192]}, "what_explains_them_in_r²SCAN+rVV10": {"c_over_a": 1.678, "mean_u": 0.3714, "least_and_most_buckling_of_a_column_A": [0.67, 0.67], "volume_per_cation_site_A3": 21.93, "density_g_per_cm3": 6.341, "by_element": {"Ga": {"coordination": 4.0, "bond_A": 1.924, "bader_charge_e": 1.68, "born_charge_11_33_e": [2.6, 2.76], "shift_against_N_pm_per_MV_per_cm": 0.21, "shift_against_N_pm_per_percent_of_strain": 0.75}, "N": {"coordination": 4.0, "bond_A": 1.924, "bader_charge_e": -1.68, "born_charge_11_33_e": [-2.6, -2.76]}}, "mean_stress_in_the_plane_GPa": -9.8, "effective_polar_frequency_11_33_per_cm": [585, 557], "ions'_part_of_the_permittivity_33": {"linear": 4.74, "between fields of ±1 MV/cm": 4.74}, "with_the_ions_clamped": {"e33_C_per_m2": -0.93, "C33_GPa": 504}, "ions'_part_of_e33_C_per_m2": {"linear": 1.52, "between strains of ±0.5%": 1.52}}}}, "changes": {"from": "GaN, as a (0001) film at 0% biaxial strain", "the wurtzite phase's static permittivity along c": {"r²SCAN+rVV10": -0.24, "r²SCAN": -0.23, "PBEsol": -0.28, "LDA": -0.25, "methods_agree_on_the_sign": "yes"}, "the wurtzite phase's e33, in C/m²": {"r²SCAN+rVV10": -0.2, "r²SCAN": -0.21, "PBEsol": -0.2, "LDA": -0.19, "methods_agree_on_the_sign": "yes"}, "the wurtzite phase's d33 with its plane clamped, in pm/V": {"r²SCAN+rVV10": -0.65, "r²SCAN": -0.65, "PBEsol": -0.67, "LDA": -0.63, "methods_agree_on_the_sign": "yes"}, "the wurtzite phase's thickness coupling kt², in %": {"r²SCAN+rVV10": -0.8, "r²SCAN": -0.7, "PBEsol": -0.8, "LDA": -0.8, "methods_agree_on_the_sign": "yes"}, "the wurtzite phase's C33, in GPa": {"r²SCAN+rVV10": 45, "r²SCAN": 44, "PBEsol": 43, "LDA": 46, "methods_agree_on_the_sign": "yes"}}, "r²SCAN+rVV10_structure_of_the_wurtzite_phase": {"cell_A": [[9.34, 0.0, 0.0], [0.0, 10.785, 0.0], [0.0, 0.0, 10.45]], "fractional_positions": {"Ga": "0.0000 0.0000 0.0000; 0.1667 0.2500 0.0000; 0.0000 0.1667 0.2500; 0.1667 0.4167 0.2500; 0.0000 0.0000 0.5000; 0.1667 0.2500 0.5000; 0.0000 0.1667 0.7500; 0.1667 0.4167 0.7500; 0.0000 0.5000 0.0000; 0.1667 0.7500 0.0000; 0.0000 0.6667 0.2500; 0.1667 0.9167 0.2500; 0.0000 0.5000 0.5000; 0.1667 0.7500 0.5000; 0.0000 0.6667 0.7500; 0.1667 0.9167 0.7500; 0.3333 0.0000 0.0000; 0.5000 0.2500 0.0000; 0.3333 0.1667 0.2500; 0.5000 0.4167 0.2500; 0.3333 0.0000 0.5000; 0.5000 0.2500 0.5000; 0.3333 0.1667 0.7500; 0.5000 0.4167 0.7500; 0.3333 0.5000 0.0000; 0.5000 0.7500 0.0000; 0.3333 0.6667 0.2500; 0.5000 0.9167 0.2500; 0.3333 0.5000 0.5000; 0.5000 0.7500 0.5000; 0.3333 0.6667 0.7500; 0.5000 0.9167 0.7500; 0.6667 0.0000 0.0000; 0.8333 0.2500 0.0000; 0.6667 0.1667 0.2500; 0.8333 0.4167 0.2500; 0.6667 0.0000 0.5000; 0.8333 0.2500 0.5000; 0.6667 0.1667 0.7500; 0.8333 0.4167 0.7500; 0.6667 0.5000 0.0000; 0.8333 0.7500 0.0000; 0.6667 0.6667 0.2500; 0.8333 0.9167 0.2500; 0.6667 0.5000 0.5000; 0.8333 0.7500 0.5000; 0.6667 0.6667 0.7500; 0.8333 0.9167 0.7500", "N": "0.0000 0.0000 0.1857; 0.1667 0.2500 0.1857; 0.0000 0.1667 0.4357; 0.1667 0.4167 0.4357; 0.0000 0.0000 0.6857; 0.1667 0.2500 0.6857; 0.0000 0.1667 0.9357; 0.1667 0.4167 0.9357; 0.0000 0.5000 0.1857; 0.1667 0.7500 0.1857; 0.0000 0.6667 0.4357; 0.1667 0.9167 0.4357; 0.0000 0.5000 0.6857; 0.1667 0.7500 0.6857; 0.0000 0.6667 0.9357; 0.1667 0.9167 0.9357; 0.3333 0.0000 0.1857; 0.5000 0.2500 0.1857; 0.3333 0.1667 0.4357; 0.5000 0.4167 0.4357; 0.3333 0.0000 0.6857; 0.5000 0.2500 0.6857; 0.3333 0.1667 0.9357; 0.5000 0.4167 0.9357; 0.3333 0.5000 0.1857; 0.5000 0.7500 0.1857; 0.3333 0.6667 0.4357; 0.5000 0.9167 0.4357; 0.3333 0.5000 0.6857; 0.5000 0.7500 0.6857; 0.3333 0.6667 0.9357; 0.5000 0.9167 0.9357; 0.6667 0.0000 0.1857; 0.8333 0.2500 0.1857; 0.6667 0.1667 0.4357; 0.8333 0.4167 0.4357; 0.6667 0.0000 0.6857; 0.8333 0.2500 0.6857; 0.6667 0.1667 0.9357; 0.8333 0.4167 0.9357; 0.6667 0.5000 0.1857; 0.8333 0.7500 0.1857; 0.6667 0.6667 0.4357; 0.8333 0.9167 0.4357; 0.6667 0.5000 0.6857; 0.8333 0.7500 0.6857; 0.6667 0.6667 0.9357; 0.8333 0.9167 0.9357"}}, "run_times": ["one phase's search with PET-MAD, and its r²SCAN+rVV10 relaxations in our DFT code (96 atoms): 48 s on 4 vCPUs (AMD EPYC).", "one phase's r²SCAN+rVV10 relaxations in our DFT code as a clamped film, with starts and steps from PET-MAD (96 atoms): 49 s on 4 vCPUs (AMD EPYC).", "r²SCAN+rVV10 relaxations and responses to fields and strains, for 1 phase, in our DFT code (96 atoms): 89 s on one H200.", "the phases relaxed again in r²SCAN, in our DFT code, with steps from PET-MAD (96 atoms): 84 s on 4 vCPUs (AMD EPYC).", "r²SCAN relaxations and responses to fields and strains, for 1 phase, in our DFT code (96 atoms): 64 s on one H200.", "the phases relaxed again in PBEsol, in our DFT code, with steps from PET-MAD (96 atoms): 46 s on 4 vCPUs (AMD EPYC).", "PBEsol relaxations and responses to fields and strains, for 1 phase, in our DFT code (96 atoms): 55 s on one H200.", "the phases relaxed again in LDA, in our DFT code, with steps from PET-MAD (96 atoms): 71 s on 4 vCPUs (AMD EPYC).", "LDA relaxations and responses to fields and strains, for 1 phase, in our DFT code (96 atoms): 46 s on one H100.", "HSE06 single points in our DFT code, with a search for lower electronic states (96 atoms): 11 s on one H200."]}